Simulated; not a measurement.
{"formula": "NiSb", "space_group": "P6_3/mmc", "property": "phonon-limited electrical resistivity", "method": {"name": "Harmonic phonons and their coupling to the electrons by linear response in r²SCAN, without spin–orbit coupling, and then the Boltzmann equation, whose result our own script scales to the converged plasma energy", "program": "dft", "known_error": "In our tests it gave 0.35 to 1.6 times the measured resistivities of 37 compounds, and typically 0.85 times."}, "notes": ["The mesh of phonons stands for a supercell 12 Å wide. The electrons' smearing of 0.4 eV, with which the phonons were calculated, can hide a weak charge-density wave. For the sums over the Fermi surface, the phonons and their coupling were interpolated onto a much denser mesh.", "The resistivity that is given without an axis is the inverse of the conductivity's mean over directions, the mean free path is a mean too, and the plasma energy a root mean square.", "The wire is a square one along the best of three directions at right angles, whose walls scatter every electron diffusely. Wires in other directions may differ: in our two tests on cubic metals, they gave up to 7% more in NiAl, and about twice as much in ReO₃.", "In our tests on 20 superconductors, λ in r²SCAN was typically 1.5 times the value inferred from experiment."], "caution": "Some of these results are doubtful; see the notes after them.", "values": {"resistivity_300K_microohm_cm": 8.3, "resistivity_by_axis_300K_microohm_cm": {"a": 7.7, "c": 9.9}, "resistivity_rise_300K_percent_per_K": 0.36, "resistivity_77K_microohm_cm": 1.4, "resistivity_of_8nm_wire_along_best_of_three_axes_300K_microohm_cm": 22, "current_weighted_mean_free_path_300K_nm": 13, "drude_lifetime_300K_fs": 14, "electronic_thermal_conductivity_by_wiedemann_franz_300K_W_per_m_K": 88, "plasma_energy_eV": 6.4, "plasma_energy_by_axis_eV": {"a": 6.6, "c": 6.2}, "root_mean_square_fermi_speed_1e6_m_per_s": 0.82, "states_of_both_spins_at_fermi_level_per_eV_per_atom": 0.41, "electron_phonon_coupling_lambda": 0.28, "transport_electron_phonon_coupling": 0.31, "phonon_energy_below_which_half_of_the_transport_coupling_lies_meV": 14, "phonon_energy_below_which_half_of_the_resistivity_at_77K_lies_meV": 12}, "structure": {"cell": {"a": 3.931, "c": 5.12}, "sites": [["Ni", "2a", 0, 0, 0], ["Sb", "2c", "1/3", "2/3", 0.25]], "relaxed_in": "r²SCAN", "starting_structure": "a measured one from the Crystallography Open Database"}, "ground_state": {"method": "r²SCAN", "program": "dft", "energy_above_hull_meV_per_atom": 0, "magnetic_order": "none"}, "notes_on_the_results": {"notes": ["The density of states is averaged over much less than 0.1 eV, and a mean over that range differs from it.", "In μΩ cm, the resistivity is 1207 times the transport coupling, λ_tr, over the square of the plasma energy in eV, times 0.97 for how fully 300 K excites the phonons, and times 0.94 for the rest: the current favours the states that scatter least, and the bands change within kT of the Fermi level. The rise with temperature and the value at 77 K are by Ziman's formula, which at 77 K lay 10 to 80% above the full Boltzmann equation in our tests.", "The mean free path isn't scaled to the converged plasma energy, and its convergence with the mesh for the Fermi surface wasn't checked. With an eighth of the points on the mesh for the Fermi surface, the resistivity comes out 3% lower, and changes by up to 3% along single directions, and the wire's differs by 1%. The full mesh's density of states is within 3% of the converged one. The phonons' own mesh wasn't refined. The phonons were calculated directly at none of the wavevectors that would double the primitive cell, so an instability there could be missed."]}, "run_times": {"this_property": ["r²SCAN single point (4 atoms, 180 k-points): 4 s on 4 vCPUs (AMD EPYC).", "r²SCAN relaxation (4 atoms, 800 k-points, 3 steps): 7 s on 4 vCPUs (AMD EPYC).", "r²SCAN relaxation (4 atoms, 3,757 k-points, 3 steps): 8 s on 16 vCPUs (AMD EPYC).", "r²SCAN DFPT electron–phonon coupling with its ground state, Boltzmann resistivity and Eliashberg equations (4 atoms, 9×9×9 k-mesh, 3×3×3 q-mesh, 22×22×22 fine k- and q-mesh): 7.8 min on 16 vCPUs (AMD EPYC).", "Together these used 2.1 vCPU-hours."]}}